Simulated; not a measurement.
{"formula": "BiSb3Te6", "space_group": "R3m", "property": "point defect", "of": {"defect": "Te vacancy", "site": ["Te", "3a", 0, 0, 0.9081]}, "method": {"name": "DD-RSH-CAM supercell at one k-point, with the atoms held where r²SCAN+rVV10 left them after a search in PBEsol, and corrected for its size", "program": "VASP 6.6.1, with our DFT code for the band gap and the permittivities, and pydefect 0.10.1 for the correction", "known_error": "Seven anion vacancies' levels were 0.2 eV from measured ones on average."}, "notes": ["Those differ slightly, which adds to the error of any difference between the runs, and can by itself fail a check.", "The remaining notes are on the crystal's structure and ground state.", "The ground state's two gaps alone don't show whether spin–orbit coupling has inverted the bands.", "Without spin–orbit coupling, the gap in r²SCAN+rVV10 of a compound of Pb, Bi or Po can be far wider than the real one, as it is in PbTe and Bi₂Te₃.", "With spin–orbit coupling a gap in r²SCAN+rVV10 is usually too narrow, unless the bands are inverted, so it needn't be nearer the real one than the gap without."], "caution": "Some of these results are doubtful; see the notes after them.", "values": {"host_band_gap_eV": 0.39, "stable_charges": null, "transition_levels": [{"charges": "+2/0", "above_valence_band_eV": null, "below_conduction_band_eV": null}]}, "structure": {"cell": {"a": 4.31, "c": 62.267}, "sites": [["Bi", "3a", 0, 0, 0], ["Sb", "3a", 0, 0, 0.1034], ["Sb", "3a", 0, 0, 0.4999], ["Sb", "3a", 0, 0, 0.6017], ["Te", "3a", 0, 0, 0.1937], ["Te", "3a", 0, 0, 0.2999], ["Te", "3a", 0, 0, 0.4097], ["Te", "3a", 0, 0, 0.6949], ["Te", "3a", 0, 0, 0.8017], ["Te", "3a", 0, 0, 0.9081]], "relaxed_in": "r²SCAN+rVV10", "starting_structure": "a calculated one from the Materials Project"}, "ground_state": {"method": "r²SCAN+rVV10", "program": "our DFT code", "energy_above_hull_meV_per_atom": 0, "magnetic_order": "none"}, "notes_on_the_results": {"notes": ["Charges from +2 to 0 were calculated, in a supercell of 70 atoms whose images lie 11.4 Å apart. There, at one mean-value k-point, away from Γ, VASP relaxed nine defect structures with PBEsol, and then, with r²SCAN+rVV10, the best at each charge that the defect held. A relaxation stops, often at its first step in the second functional, once it is predicted to gain under 4 meV more in the first or 8 meV in the second, and that gain is counted. One that runs out of steps may have up to 50 meV left. The size correction (after Kumagai and Oba) uses a static permittivity taken as 25 to 195 by axis. In our DFT code's perturbation theory with r²SCAN a polar vibration is too near zero in frequency to fix the permittivity, and that vibration is taken as real and very soft. That functional gives this crystal a direct gap of only 0.40 eV, so the permittivity is a rough one, from a coarse k-mesh that avoids the points of high symmetry. Of three sites it is on the one that is lowest at a charge of +2, by 0.05 and 0.22 eV in PBEsol. Its other charges were started only there, and on another site its levels may differ. Of the six sites that Te has, only three were calculated.", "VASP then ran DD-RSH-CAM on three of the defect's structures and on the perfect cell, with the atoms held. Those are the states that were stable in r²SCAN or might become so, and the hybrid hasn't tested any other charge. The valence-band top is the perfect cell's highest level, moved by r²SCAN's step from its k-point to the true top, and the gap of 0.4 eV is DD-RSH-CAM's by our DFT code. These values leave out spin–orbit coupling, which narrows the ground state's gap by 0.32 eV. DD-RSH-CAM's share of exact exchange falls from 100% at short range to 3% at long range, which is the inverse of the crystal's electronic permittivity, and is half way between at 0.4 Å.", "As the Fermi level rises through the gap, the defect's charge seems to go from +2 to 0. (+2/0) isn't settled: at a charge of +1, not every starting structure settled in the search for a distortion that traps its electron. Whatever that state's energy, the charges +2 and 0 cross 0.33 eV above the valence-band top and 0.06 eV below the conduction-band bottom. The charge of 0 may not be stable at all, since the state at a charge of +1 may lie lower. No negative state was found to be stable in the gap.", "Counting from the valence-band top, the study from r²SCAN+rVV10's energies, in HSE06's gap of 0.5 eV, has (+2/0) at 0.30 eV. That puts (+2/0) 0.24 eV below HSE06's conduction-band bottom.", "At a charge of +2, its 3 nearest Sb (at first 3.00 Å away) move about 0.2 Å outwards. At a charge of 0, its 3 nearest Sb (at first 3.00 Å away) move by up to 0.1 Å outwards and 0.3 Å inwards.", "No run was made at a negative charge, since the search stops where PBEsol shows no level of the defect's own for more electrons, so such a state isn't ruled out. Not every starting structure settled in the search for a distortion that traps an electron at a charge of +2, so a lower state at a charge of +1 may have been missed.", "These further numbers aren't settled. By DD-RSH-CAM's own states, at +2, +1 and 0, (+2/+1) lies 0.04 eV inside the conduction band."]}, "run_times": {"this_property": ["Our DFT code, r²SCAN DFPT permittivity and Born charges with their ground state (10 atoms, 169 k-points, further k-points of its own for the field's response): 1.8 min on 16 vCPUs (AMD EPYC).", "Our DFT code, RPA@r²SCAN dielectric matrix at one q-point with its ground state (10 atoms, 4 k-points, 1,393 empty bands, 150 eV screening cutoff): 43 s on 16 vCPUs (AMD EPYC).", "Our DFT code, DD-RSH-CAM single point (10 atoms, 49 k-points): 92 s on 16 vCPUs (AMD EPYC).", "Our DFT code, DD-RSH-CAM's screened stand-in single point with band energies (10 atoms, 49 k-points, bands at 3 k-points): 2.2 min on 16 vCPUs (AMD EPYC).", "Our DFT code, r²SCAN single point, 2 runs (10 atoms): 10 s (49 k-points) and 19 s (169 k-points) on 4 vCPUs (AMD EPYC).", "Our DFT code, r²SCAN single point with band energies, 3 runs (10 atoms): from 10 s (64 k-points, bands at 4 k-points) to 29 s (100 k-points, bands at 48 k-points) on 4 vCPUs, summing to 51 s.", "Our DFT code, HSE06 single point with band energies (10 atoms, 49 k-points, bands at 3 k-points): 89 s on 16 vCPUs (AMD EPYC).", "Our DFT code, r²SCAN DFPT permittivity and Born charges with their ground state (10 atoms, 25 k-points): 1.9 min on 16 vCPUs (AMD EPYC).", "Our DFT code, r²SCAN DFPT Γ-point phonons with their ground state (10 atoms, 25 k-points): 33 min on 4 vCPUs (AMD EPYC 9R45).", "pydefect, finite-size charge corrections, 10 runs: 2 to 4 s each on 4 vCPUs, summing to 26 s.", "Its runs, timed or not, include those on the perfect crystal, and the semilocal search for the defect's structures."]}}